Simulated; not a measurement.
{"formula": "Mn2IrGa", "space_group": "P4/mmm", "property": "magnetocrystalline anisotropy and orbital moments", "method": {"name": "r²SCAN with spin–orbit coupling, in the projected form, by second variation, summed by tetrahedra, without the spins' canting", "program": "dft", "known_error": "On 20 ferromagnetic metals in our tests, given their measured structures and orders, it had the measured easy direction for 16 and the anisotropy constant within a factor of two for 10, but another order can reverse its sign. r²SCAN has no unique form for spins that can tilt. On 60 random magnets with small cells, in the DFT code but with smearing, older PAW data and coarser k-meshes, the spin–orbit part in its multicollinear form, which we trust less, differed from the projected form's by a median of 21%, and had the other sign for 6."}, "notes": ["In the calculated order, spins are opposed in all of the Mn–Mn pairs at 2.66 Å and in none at 3.76 Å. The real crystal's pattern can be another.", "With so heavy an element, second variation can be a third off a self-consistent result.", "The anisotropy is for 0 K, and includes the dipolar energy. We haven't tested the orbital moments against measurements.", "The remaining notes are on the crystal's structure and ground state.", "r²SCAN can give a metal moments that are too large, or that the real one lacks, and can choose the wrong order.", "r²SCAN's large moments on Mn made several metals' volumes over 5% too large in our tests."], "structure": {"cell": {"a": 3.759, "c": 3.963}, "sites": [["Mn", "2e", 0, 0.5, 0.5], ["Ir", "1a", 0, 0, 0], ["Ga", "1c", 0.5, 0.5, 0]], "relaxed_in": "r²SCAN", "starting_structure": "a calculated one from the Alexandria database"}, "values": {"anisotropy_constant_MJ_per_m3": -3.98, "anisotropy_energy_meV_per_magnetic_atom": -0.7, "easy_plane_at_right_angles_to": "c", "direction_is_clear_of_the_k_point_error": true, "orbital_moments_μB": {"spins along c": {"Mn": 0.034}, "spins along a": {"Mn": 0.042}}}, "ground_state": {"method": "r²SCAN", "program": "dft", "energy_above_hull_meV_per_atom": 0, "magnetic_order": "antiferromagnetic"}, "notes_on_the_results": {"notes": ["Spin–orbit coupling is added to the collinear state by second variation. In r²SCAN the spin moments within atomic spheres are Mn ±3.67 μB.", "The spins lie in the plane at right angles to c. Along c they cost 0.70 meV per magnetic atom more, so K = −3.98 MJ/m³, to within about 0.20 from the k-points and how they are summed.", "In meV per magnetic atom, the energy along a less that along c is made of −0.81 from spin–orbit coupling in second variation with smearing, +0.04 from removing the smearing and +0.07 from the dipolar fields between the atoms (without a sample's shape). Half the change in each element's spin–orbit energy is Mn −0.18, Ir −0.50, Ga −0.02. That splits what two elements cause together equally between them, and would add up to the first part if second order were exact.", "Orbital moments are means over a site's atoms, projected on orthogonalised (Löwdin) atomic orbitals, in second variation, and positive where parallel to the atom's spin.", "The dipolar part is summed over the spin density of the run without spin–orbit coupling. It leaves out each atom's field on itself, taking an atom to be all the points that lie nearest to it.", "In its projected form, r²SCAN sees the spin density only along the direction that is being tested, so a tilt of the spins away from that direction has no exchange field. Symmetry lets the spins cant when they lie along some of these directions. The projected form leaves out the energy of that canting, which can exceed the whole anisotropy, and reverse its sign.", "The finest k-mesh has 3,456 points. The directions' energies are summed on it by tetrahedra, which have no smearing but converge more slowly with the k-mesh. The density, the spin and orbital moments and the elements' shares have a Gaussian smearing of 0.1 eV. The PAW data and the cutoff, of 627 eV, are the defaults of the DFT code."]}, "run_times": {"this_property": ["r²SCAN single point (8 atoms, 432 k-points, spin-polarised): 17 s on 4 vCPUs (Intel Xeon).", "NumPy and SciPy, dipolar sum over the spin density: 3 s on 4 vCPUs (Intel Xeon).", "r²SCAN single point with force-theorem magnetic anisotropy, continued from the converged state (8 atoms, 432 k-points, 3,456-point k-mesh for the non-self-consistent bands, spin-polarised): 2.7 min on 4 vCPUs (Intel Xeon).", "Together these used 12 vCPU-minutes."]}}